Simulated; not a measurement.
{"material": "amorphous Ti₆₅Zr₂₇Si₈ oxide", "nominal_atomic_percent": {"O": 66.67, "Si": 2.67, "Ti": 21.67, "Zr": 9.0}, "how_its_cells_were_made": "The learned potential PET-MAD-S 1.6 cooled 6 melts of about 100 atoms (starting temperature 3100 to 3900 K) at 69 to 86 K/ps, with its pressure corrected to DFT's, to 45% of their starting temperature, and then to 300 K in a few ps. VASP, in r²SCAN+rVV10 without spin, then relaxed each glass's atoms and volume at 0 K. Springs kept the hot anions from pairing. So fast a quench leaves more disorder than a real glass has, and the composition may really crystallise or unmix.", "cell": "Number 1 of 5. One cell's values scatter about the glass's.", "atoms_in_the_cell": {"O": 68, "Si": 3, "Ti": 22, "Zr": 9}, "structure": {"method": "A learned potential's quench, last relaxed in r²SCAN+rVV10 by our DFT code.", "cubic_cell_side_angstrom": 10.609, "positions_angstrom": {"O": [[6.68, 1.82, 8.93], [8.39, 2.31, 6.68], [1.22, 5.33, 0.56], [5.09, 8.57, 1.59], [6.15, 2.27, 3.41], [4.35, 3.39, 7.65], [4.39, 4.54, 4.15], [3.38, 1.39, 9.27], [1.54, 2.47, 7.98], [0.19, 7.8, 0.31], [2.12, 0.62, 6.25], [1.52, 4.52, 3.43], [0.98, 8.72, 5.49], [4.64, 0.48, 2.9], [7.61, 7.16, 2.0], [3.55, 8.16, 6.6], [1.63, 7.18, 7.9], [8.61, 2.1, 0.37], [4.13, 10.28, 4.98], [10.3, 6.59, 2.88], [7.75, 8.05, 9.79], [3.7, 2.95, 1.89], [7.44, 10.5, 2.41], [0.37, 6.41, 5.38], [10.24, 0.73, 6.54], [6.35, 4.69, 9.16], [2.06, 1.35, 3.54], [2.87, 7.37, 4.04], [9.1, 9.71, 4.96], [2.69, 8.32, 10.29], [4.96, 6.93, 9.72], [3.81, 4.54, 10.08], [9.31, 10.07, 0.13], [10.57, 0.54, 2.37], [10.23, 6.09, 9.19], [8.64, 1.56, 4.32], [4.8, 0.75, 7.32], [5.35, 5.59, 6.59], [10.18, 8.88, 8.06], [9.17, 5.42, 0.82], [9.45, 4.43, 4.22], [8.48, 7.07, 4.46], [5.94, 2.96, 5.73], [10.17, 1.51, 9.01], [6.1, 2.63, 0.88], [3.5, 2.42, 5.42], [1.44, 0.06, 0.28], [6.79, 5.25, 3.98], [2.18, 9.52, 2.39], [6.54, 0.28, 5.47], [10.51, 4.33, 6.91], [3.68, 5.49, 1.94], [6.05, 5.24, 0.85], [8.58, 6.9, 7.18], [6.73, 8.33, 7.0], [8.07, 10.41, 7.87], [0.79, 2.71, 5.44], [6.77, 10.6, 0.01], [7.77, 3.99, 2.31], [9.6, 8.93, 2.54], [1.72, 2.55, 0.41], [2.62, 5.32, 5.78], [5.01, 9.49, 8.91], [5.57, 8.06, 4.7], [7.8, 4.72, 6.41], [1.7, 9.99, 8.44], [8.64, 3.88, 8.81], [4.47, 0.4, 0.54]], "Si": [[2.03, 1.73, 5.05], [10.5, 6.16, 0.19], [5.2, 5.39, 10.07]], "Ti": [[9.1, 0.1, 3.31], [10.11, 7.73, 4.24], [5.17, 1.27, 4.75], [5.23, 0.64, 9.39], [0.74, 9.93, 6.85], [0.56, 9.58, 1.57], [9.28, 5.31, 7.82], [8.33, 0.44, 6.09], [3.33, 1.86, 7.49], [4.43, 8.5, 10.45], [2.66, 4.24, 0.82], [8.47, 0.78, 9.81], [0.45, 4.58, 4.94], [8.48, 5.82, 2.79], [10.32, 2.46, 7.34], [6.03, 0.98, 1.65], [8.29, 8.49, 8.16], [4.23, 4.37, 6.02], [1.16, 8.31, 9.18], [2.96, 5.59, 3.61], [2.11, 7.2, 6.11], [1.39, 1.41, 9.62]], "Zr": [[2.79, 1.08, 1.74], [7.77, 3.9, 0.21], [7.84, 8.87, 1.04], [4.21, 8.87, 3.45], [6.91, 6.65, 5.73], [5.49, 4.1, 2.44], [5.08, 9.37, 6.62], [6.68, 3.39, 7.62], [7.73, 3.39, 4.6]]}}, "density": {"method": "The volume that VASP's r²SCAN+rVV10 gave after the learned potential's quench.", "known_error": "It was 4% from the measured density (root mean square) in 45 oxide glasses and dense films.", "g_per_cm3": 4.24}, "thermal_conductivity": {"method": "Calculated by the harmonic theory of Allen and Feldman, in r²SCAN+rVV10 without spin, by our plane-wave PAW DFT code. That relaxed the cell's atoms again at its volume, to 0.003 eV/Å, and found its force constants by perturbation theory, at 500 eV and Γ. They were interpolated to 4×4×4 wavevectors, with the long-ranged forces of the Born charges. A mode's diffusivity sums its couplings to the others by the heat flux, and we gave that sum's delta function a Gaussian's standard deviation of 1.2 meV, which is four spacings of the lower half of the modes. The modes have Bose–Einstein statistics, and the structure is frozen at every temperature. Anharmonicity, the long free paths of sound waves, any electrons' heat and a film's interfaces are left out.", "known_error": "It usually reads low, and it failed its check on films. For about 55 bulk oxide glasses at room temperature, it gave a median 0.8 of the measured value, and 0.65 to 1.1 for eight in ten. About a quarter of those were measured as diffusivities, which we multiplied by our own heat capacities. For 19 oxide and nitride films the median was 0.8 too, but that range was 0.5 to 1.6, and it predicted the changes between one laboratory's films no better than assuming none. In–Zn and In–Ga–Zn oxides read 0.45 to 0.75, and no oxide of Hf or Zr could be checked. Other temperatures are nearly unchecked, and the cold values can be much lower still, as Si₃N₄'s was at 100 K.", "at_300_k_w_per_m_k": 1.1, "along_x_y_and_z_at_300_k_w_per_m_k": [1.1, 1.07, 1.14], "by_temperature_w_per_m_k": {"100 K": 0.49, "150 K": 0.72, "200 K": 0.89, "250 K": 1.01, "300 K": 1.1, "400 K": 1.22, "500 K": 1.28, "600 K": 1.32}}, "dielectric_response": {"method": "Perturbation theory in r²SCAN+rVV10 by our DFT code, on a shifted 2×2×2 mesh, with the ions' part from the harmonic modes at Γ. One soft mode can dominate that part in a cell.", "known_error": "These weren't themselves checked against measurements. In 356 oxide cells both constants were a median 2% above those of a method in VASP, whose static constant erred by about 25% against measured oxides. That one was 1.6 to 1.8 times too high for five of nine films with much La or Zr, and only 0.4 to 0.6 of the four highest measured constants, those of Nb₂O₅, SrTa₂O₆, LaLuO₃ and a bismuth borate.", "electronic_dielectric_constant": 4.98, "static_dielectric_constant": 22.3, "mean_born_charges_e": {"O": -2.5, "Si": 4.15, "Ti": 4.94, "Zr": 5.45}}, "notes_on_the_results": {"remarks": ["One melt gave no relaxation. The relaxation stalled."]}, "run_times": ["r²SCAN+rVV10 relaxation, perturbation theory with a field and Allen–Feldman sums in our DFT code (102 atoms): 536 s on 16 vCPUs (AMD EPYC)."]}